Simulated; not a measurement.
{"formula": "Ni21Sn2B6", "space_group": "Fm-3m", "property": "magnetocrystalline anisotropy and orbital moments", "method": {"name": "r²SCAN with spin–orbit coupling, by second variation with a local stand-in for r²SCAN's exchange–correlation kernel in the spins' response", "program": "dft", "known_error": "We haven't tested its orbital moments against measurements."}, "notes": ["Orbital moments are means over a site's atoms, within atomic spheres, in second variation, and positive where parallel to the atom's spin.", "The finest k-mesh has 125 points, with 160 empty bands and a smearing of 0.1 eV.", "An element's sites are numbered as they come in the structure.", "The remaining notes are on the crystal's structure and ground state.", "r²SCAN can give a metal moments that are too large, or that the real one lacks, and can choose the wrong order."], "values": {"anisotropy_constant_MJ_per_m3": null, "spin_magnetisation_T": 0.06, "orbital_moments_μB": {"spins along a": {"Ni1": 0.062, "Ni3": 0.005}}}, "structure": {"cell": {"a": 10.486}, "sites": [["Ni", "4a", 0, 0, 0], ["Ni", "32f", 0.3853, 0.3853, 0.3853], ["Ni", "48h", 0, 0.1682, 0.1682], ["Sn", "8c", 0.25, 0.25, 0.25], ["B", "24e", 0.2723, 0, 0]], "relaxed_in": "r²SCAN", "starting_structure": "a calculated one from the Materials Project"}, "ground_state": {"method": "r²SCAN", "program": "dft", "energy_above_hull_meV_per_atom": 0, "magnetic_order": "ferromagnetic"}, "notes_on_the_results": {"notes": ["Spin–orbit coupling is added to the collinear state by second variation. In r²SCAN the spin moments within atomic spheres are Ni1 0.63, Ni3 0.08 μB.", "The crystal and its order are cubic, so to second order in the coupling no direction is favoured. The fourth-order constant that is left isn't calculated. In a metal it is usually some hundredths of a MJ/m³, but can be much more where an atom has a large orbital moment."]}, "run_times": {"this_property": ["r²SCAN single point with force-theorem magnetic anisotropy (29 atoms, 5×5×5 k-mesh, spin-polarised): 36 s on 16 vCPUs (AMD EPYC)."]}}